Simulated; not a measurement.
{"formula": "Ca2RuZnN", "space_group": "P4/mmm", "property": "orbital make-up of the electronic states", "method": {"name": "r²SCAN, with Löwdin's projections of the states", "program": "our DFT code", "known_error": "In our tests on 61 crystals, our DFT code and VASP agreed within 0.05 eV on a centre and 1 point on a share nine times in ten, but another choice of orbitals often changes a share by 10 to 60% of itself, and typically moves a centre by 0.1 eV, or by 0.3 for an early metal's d and 0.7 for a metal's p."}, "notes": ["Our DFT code projects the states on free atoms' orbitals, made orthogonal by Löwdin's method, and our own script averages over energy, so counts and shares are approximate.", "A shell's centre is the mean energy of the middle 80% of its filled states, over all its element's atoms, and its marks are the means around their 10% and 90% points. Its count includes its share of the bonds, so a formally empty shell has one too.", "What a shell has below the lowest energy that is counted, as in the 2s bands of N, O and F, is left out, so its count can be short.", "In our tests against measurement (in arXiv:1505.05245 and arXiv:2007.11150), r²SCAN put the d states of Zn and Cd 1.6 to 3.2 eV too high.", "Energies are from the Fermi level, and states are counted down to −12 eV, or −17 for Zn 3d. A shell may have gaps between its marks, so its centre is a mean and needn't be a level. Weight in a distant band can pull a mark far out, and the centre too.", "Densities of states are of both spins, and are converged to about 5%, except beside narrow peaks and in dips. Those at the Fermi level are averaged over about 0.1 eV, so beside a steep edge they take in its tail.", "The rest of the states lies in shells that aren't named, such as most elements' outer s, or in no orbital, as between the atoms. Most metals' empty p shells aren't projected on, so their neighbours' counts and shares take in part of that weight.", "The empty d shell of Ca is projected on for the shares, and not for the counts.", "The d shell of Ca is wide enough to take in part of the neighbours' states, so its weight at the Fermi level can be too high."], "structure": {"cell": {"a": 4.968, "c": 3.796}, "sites": [["Ca", "2e", 0, 0.5, 0.5], ["Ru", "1a", 0, 0, 0], ["Zn", "1c", 0.5, 0.5, 0], ["N", "1b", 0, 0, 0.5]], "relaxed_in": "r²SCAN", "starting_structure": "a calculated one from the Alexandria database"}, "values": {"filled_shells": {"Ru 4d": {"electrons_per_atom": 7.3, "centre_eV": -2.03, "lower_mark_eV": -5.3, "upper_mark_eV": -0.8}, "Zn 3d": {"electrons_per_atom": 10.0, "centre_eV": -7.27, "lower_mark_eV": -7.3, "upper_mark_eV": -7.2}, "N 2p": {"electrons_per_atom": 4.3, "centre_eV": -4.48, "lower_mark_eV": -6.3, "upper_mark_eV": -2.2}}, "states_at_the_fermi_level_per_eV_per_atom": 0.44, "mean_states_per_eV_per_atom_in_ranges_from_the_fermi_level": {"−1.5 to 0 eV": 0.74, "−0.3 to 0 eV": 0.46, "0 to 0.3 eV": 0.4, "0 to 1.5 eV": 0.39}, "shares_at_the_fermi_level_percent": {"Ca 3d": 34, "Ru 4d": 28, "N 2p": 9, "the rest": 29}, "states_at_the_fermi_level_per_eV_per_atom_of_its_element": {"Ca 3d": 0.38, "Ru 4d": 0.61, "Zn 3d": 0.004, "N 2p": 0.2}}, "ground_state": {"method": "r²SCAN", "program": "our DFT code", "energy_above_hull_meV_per_atom": 86, "magnetic_order": "none"}, "notes_on_the_results": {"notes": ["Within 1.5 eV of the Fermi level the density of states, per eV and atom and averaged over about 0.1 eV, is highest (1.52) at −1.40 eV. It stays above half of that from −1.83 to −0.98 eV, which reaches beyond those 1.5 eV. Within 1.5 eV of the Fermi level it is lowest (0.25) at +0.55 eV."]}, "run_times": {"this_property": ["Our DFT code, r²SCAN single point with density of states, 2 runs (5 atoms, 441 k-points, 2,873-point k-mesh for the density of states): 19 to 27 s each on 4 vCPUs (AMD EPYC).", "Of these, the runs added for the analysis of the shells (methods run: r²SCAN) used 76 vCPU-seconds.", "Of these, the runs added for the analysis of the Fermi level (methods run: r²SCAN) used 1.8 vCPU-minutes.", "A calculation may also rest on runs that weren't added for it."]}}